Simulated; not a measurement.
{"formula": "CaNiF4", "space_group": "C2/c", "property": "orbital make-up of the electronic states", "method": {"name": "r²SCAN+U (U = 2.4 eV on Ni), with Löwdin's projections of the states", "program": "our DFT code", "known_error": "In our tests on eleven compounds of Cr to Ni, VASP's U, which acts on other orbitals than our DFT code's, gave the d states 1 to 9 points more of the valence edge, in one made the lowest empty state another band's, and moved the d states' centre up by up to 0.4 eV and the anion's p down by up to 0.6 in the five where those were compared, while another choice of orbitals often changes a share by 10 to 60% of itself."}, "notes": ["Our DFT code projects the states on free atoms' orbitals, made orthogonal by Löwdin's method, and our own script averages over energy, so counts and shares are approximate.", "A shell's centre is the mean energy of the middle 80% of its filled states, over all its element's atoms, and its marks are the means around their 10% and 90% points. Its count includes its share of the bonds, so a formally empty shell has one too.", "What a shell has below the lowest energy that is counted, as in the 2s bands of N, O and F, is left out, so its count can be short.", "Energies are from the valence-band top, and states are counted down to −12 eV. A shell may have gaps between its marks, so its centre is a mean and needn't be a level. Weight in a distant band can pull a mark far out, and the centre too.", "The U lowers the filled states of the shell that it acts on and raises the empty ones, so these figures depend on its size.", "The shares of the highest filled and the lowest empty state are means over any states that are degenerate with them. Those within 0.3 eV can differ, since a flatter band nearby can outweigh that state.", "The rest of the states lies in shells that aren't named, such as most elements' outer s, or in no orbital, as between the atoms. Most metals' empty p shells aren't projected on, so their neighbours' counts and shares take in part of that weight.", "The empty d shell of Ca is projected on for the shares, and not for the counts.", "The d shell of Ca is wide enough to take in part of the neighbours' states, so its weight in the filled states can be too high.", "The remaining notes are on the crystal's structure and ground state.", "In our tests on five chlorides and bromides, the gap in r²SCAN with a U was up to 1.5 eV too narrow. We have tested no fluoride, whose gap may be several eV too narrow.", "r²SCAN+U can choose the wrong magnetic order, or give one to a crystal that really has none."], "caution": "The crystal's structure or ground state is in some doubt; see the notes after the results.", "structure": {"cell": {"a": 6.873, "b": 10.827, "c": 5.104, "beta": 128.38}, "sites": [["Ca", "4e", 0, 0.1396, 0.25], ["Ni", "4e", 0, 0.5827, 0.25], ["F", "8f", 0.1509, 0.2921, 0.6506], ["F", "8f", 0.2405, 0.4663, 0.242]], "relaxed_in": "r²SCAN+U (U = 2.4 eV on Ni)", "starting_structure": "a calculated one from the Alexandria database"}, "values": {"filled_shells": {"Ni 3d": {"electrons_per_atom": 8.1, "centre_eV": -1.61, "lower_mark_eV": -4.5, "upper_mark_eV": -0.2}, "F 2p": {"electrons_per_atom": 5.8, "centre_eV": -2.62, "lower_mark_eV": -4.4, "upper_mark_eV": -0.9}}, "shares_within_0.3_eV_of_the_valence_band_top_percent": {"Ni 3d": 69, "F 2p": 30, "Ca 3d": 1, "the rest": 1}, "shares_within_0.3_eV_of_the_conduction_band_bottom_percent": {"Ni 3d": 89, "F 2p": 7, "Ca 3d": 1, "the rest": 2}, "shares_of_the_highest_filled_state_percent": {"Ni 3d": 67, "F 2p": 32}, "shares_of_the_lowest_empty_state_percent": {"Ni 3d": 90, "F 2p": 5, "Ca 3d": 2, "the rest": 3}, "other_spins_edge_below_the_valence_band_top_eV": 0.09, "other_spins_edge_above_the_conduction_band_bottom_eV": 0.98, "top_and_bottom_have_opposite_spins": false}, "ground_state": {"method": "r²SCAN+U", "program": "our DFT code", "energy_above_hull_meV_per_atom": 48, "magnetic_order": "ferromagnetic", "kind_of_order_is_decided_in_this_method": false}, "notes_on_the_results": {"notes": ["The remaining notes are on the crystal's structure and ground state.", "The magnetic order is undecided, since the lowest states are too close to rank with confidence."]}, "run_times": {"this_property": ["Our DFT code, r²SCAN+U single point with density of states, 2 runs (12 atoms, 6×6×6 k-mesh, 12×12×12 k-mesh for the density of states, spin-polarised): 50 to 53 s each on 16 vCPUs (AMD EPYC).", "Of these, the runs added for the analysis of the shells (methods run: r²SCAN+U) used 14 vCPU-minutes.", "Of these, the runs added for the analysis of the band edges (methods run: r²SCAN+U) used 13 vCPU-minutes.", "A calculation may also rest on runs that weren't added for it."]}}